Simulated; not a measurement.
{"material": "amorphous Si₇₄H₁₉O₇ at 2.153 g/cm³", "family": "covalent amorphous films", "design": {"base": "Si", "second": "H", "second_percent": 19, "third": "O", "third_percent": 7, "fourth": null, "fourth_percent": 0, "packing": 95}, "nominal_atomic_percent": {"H": 19.0, "O": 7.0, "Si": 74.0}, "method": "One cell of this glass, which learned potentials quenched from the melt and DFT then relaxed. One cell's values scatter about the glass's. Springs hindered gas molecules from forming while it was hot, and O from bonding to C or H. The density is an input. So fast a quench leaves far more dangling bonds than a real film has, and the composition may really crystallise or unmix. VASP then calculated the cells in r²SCAN+rVV10 at one k-point, without spin. A cell counts as relaxed if no force is over 0.15 eV/Å. A learned potential proposes how the ions follow a strain or a field, and directions in which it slides are pinned. That can leave one cell's modulus a fifth too high. The moduli are Voigt's averages, an upper bound. Neighbours are counted within 0.4 Å of the sum of their covalent radii but not across four-membered rings, and their means are over the atoms other than hydrogen. The mean bond length averages each kind of bond's median, and leaves out bonds to hydrogen. The formation energy is from the elements' crystals and molecules, whose runs had their own cutoff and k-meshes, with no correction. The electrons' responses are plain r²SCAN's. The spectrum is of independent electrons on a finer mesh, with the empty bands raised by HSE06's shift. The index is at 633 nm, from ε∞ in a finite field, with that spectrum's dispersion. A defect's absorption can pull a cell's index below √ε∞.", "check_against_measurements": {"summary": "Against measurements on deposited films, at their measured densities, this method's mean error, and its root-mean-square error in a change, were: Young's modulus 15% high and 31% (9 cases, and 4 with no value); index 31% high and 76% (10 cases, and 7 with no value); dielectric constant κ 4% low and 23% (13 cases, and 1 with no value). Over amorphous materials of all sorts, they were 1% high and 2% for 50 bond lengths, and 1% high and 13% for 53 coordination numbers. The index did no better than predicting no change. No formation energy or thermal conductivity was compared.", "properties": {"Young's modulus": {"bar": "missed, with an error in a change of 31%, against a bar of 22% and 143% for predicting no change", "least_change_taken_as_resolved": "37%"}, "dielectric constant κ": {"bar": "missed, with an error in a change of 23%, against a bar of 15% and 40% for predicting no change", "least_change_taken_as_resolved": "27%"}, "mean bond length": {"bar": "missed, with an error in a change of 2.7% among films, against a bar of 2% and 22% for predicting no change", "least_change_taken_as_resolved": "4%"}, "mean coordination number": {"bar": "missed, with an error in a change of 13% (15% among films), against a bar of 10% and 69% for predicting no change", "least_change_taken_as_resolved": "17%"}}, "failed": {"refractive index": "an error in a change of 76%, against a bar of 3.5% and 18% for predicting no change"}}, "atoms_in_the_cell": {"H": 22, "O": 8, "Si": 85}, "density_g_per_cm3": 2.153, "youngs_modulus_gpa": 76.624, "mean_coordination": 3.806, "mean_bond_length_angstrom": 2.275, "formation_energy_ev_per_atom": -0.066, "pressure_gpa": 2.358, "bulk_modulus_gpa": 53.629, "shear_modulus_gpa": 30.361, "hse06_gap_between_levels_at_gamma_ev": 0.454, "failures": ["It gave no response to a field. Its gap in r²SCAN is under 0.25 eV, which is too narrow for a finite field."], "structure_from_the_learned_potential": {"cubic_cell_side_angstrom": 12.508, "positions_angstrom": {"H": [[7.639, 10.19, 3.018], [0.743, 5.068, 6.559], [0.1, 6.192, 10.844], [11.031, 7.746, 4.683], [10.41, 9.871, 3.938], [5.896, 8.146, 0.202], [2.282, 8.993, 3.743], [9.777, 9.429, 1.402], [8.046, 6.674, 6.261], [0.92, 5.054, 9.077], [6.764, 8.723, 6.099], [0.096, 8.757, 1.89], [7.444, 10.149, 7.187], [6.486, 8.201, 3.018], [1.137, 4.185, 11.273], [0.547, 7.17, 5.968], [8.865, 8.626, 6.73], [8.771, 5.157, 0.145], [12.343, 2.686, 10.265], [1.474, 7.047, 2.479], [6.147, 6.366, 1.231], [2.815, 7.802, 5.827]], "O": [[8.777, 10.046, 11.653], [6.774, 6.026, 11.397], [7.699, 5.036, 3.743], [9.394, 9.445, 9.092], [8.784, 7.586, 0.001], [7.491, 8.219, 10.288], [10.216, 5.624, 3.562], [9.18, 6.18, 10.402]], "Si": [[4.16, 7.477, 9.14], [9.768, 1.327, 8.373], [7.256, 3.737, 6.414], [6.171, 0.278, 4.25], [6.096, 2.175, 2.92], [11.791, 5.062, 6.304], [11.99, 11.362, 10.561], [3.247, 1.01, 10.856], [9.14, 4.45, 3.256], [11.049, 2.553, 10.997], [7.351, 2.377, 0.962], [11.429, 6.336, 4.421], [9.291, 5.584, 8.864], [11.185, 10.677, 6.787], [1.149, 0.669, 7.96], [5.567, 11.282, 0.871], [4.693, 5.681, 3.694], [5.311, 8.462, 5.943], [7.446, 5.841, 7.338], [4.918, 9.215, 12.384], [8.032, 6.983, 11.186], [3.403, 2.508, 0.09], [0.291, 11.829, 4.362], [7.158, 1.409, 11.374], [12.433, 7.328, 9.899], [0.246, 4.262, 1.702], [9.47, 3.344, 9.472], [6.447, 11.219, 7.437], [1.885, 8.096, 8.844], [1.831, 4.248, 0.077], [2.317, 4.559, 8.947], [2.507, 2.221, 9.0], [4.973, 5.482, 1.426], [0.725, 1.154, 5.784], [7.027, 0.616, 6.369], [2.882, 2.858, 3.708], [0.72, 2.536, 3.104], [10.007, 8.844, 7.655], [1.684, 11.44, 0.968], [6.428, 11.156, 9.724], [0.874, 5.93, 3.252], [11.767, 9.113, 11.358], [4.04, 11.989, 4.567], [11.878, 2.881, 5.054], [3.197, 6.107, 0.081], [5.202, 7.939, 3.721], [2.436, 11.222, 7.625], [2.683, 5.026, 4.552], [5.358, 0.012, 11.346], [3.041, 1.397, 5.438], [8.627, 0.124, 10.12], [11.088, 6.712, 8.025], [3.927, 2.609, 7.217], [10.491, 0.29, 11.529], [7.128, 3.033, 9.751], [4.78, 9.491, 10.101], [1.708, 11.796, 11.178], [0.765, 9.301, 0.668], [11.006, 3.064, 0.738], [2.596, 10.192, 9.711], [8.839, 1.988, 6.322], [10.571, 11.231, 4.544], [11.572, 12.292, 8.44], [0.9, 10.311, 6.088], [8.182, 9.703, 10.155], [3.846, 5.617, 10.401], [6.114, 2.286, 7.739], [7.329, 11.598, 2.622], [5.129, 6.542, 7.272], [0.392, 0.37, 2.232], [3.956, 1.592, 2.133], [1.531, 8.151, 6.496], [6.386, 4.162, 4.265], [5.926, 4.712, 10.858], [10.784, 0.752, 1.322], [8.966, 4.004, 1.029], [4.399, 10.616, 6.439], [9.677, 8.972, 0.004], [9.393, 0.224, 3.107], [5.467, 3.557, 0.291], [9.755, 2.306, 4.248], [3.417, 4.9, 6.843], [3.675, 11.436, 2.273], [2.874, 8.326, 0.66], [3.42, 9.061, 2.783]]}}, "structure_relaxed_by_dft": {"cubic_cell_side_angstrom": 12.508, "positions_angstrom": {"H": [[7.74, 10.143, 2.965], [0.808, 5.135, 6.542], [0.033, 6.151, 10.897], [11.017, 7.79, 4.533], [10.477, 9.878, 3.931], [5.845, 8.08, 0.279], [2.279, 9.072, 3.82], [9.792, 9.398, 1.433], [8.009, 6.682, 6.243], [0.91, 5.061, 9.106], [6.765, 8.683, 6.107], [0.057, 8.749, 1.892], [7.492, 10.103, 7.225], [6.468, 8.259, 2.982], [1.182, 4.242, 11.26], [0.321, 7.28, 6.043], [8.88, 8.623, 6.707], [8.687, 5.163, 0.137], [12.394, 2.87, 10.25], [1.589, 7.093, 2.531], [6.265, 6.276, 1.246], [2.649, 7.657, 5.794]], "O": [[8.718, 10.071, 11.714], [6.745, 6.034, 11.33], [7.737, 5.046, 3.784], [9.382, 9.414, 9.111], [8.735, 7.584, 0.007], [7.48, 8.296, 10.301], [10.258, 5.602, 3.494], [9.144, 6.226, 10.383]], "Si": [[4.068, 7.412, 9.114], [9.803, 1.346, 8.38], [7.236, 3.735, 6.446], [6.256, 0.24, 4.253], [6.197, 2.13, 2.93], [11.858, 5.155, 6.257], [11.959, 11.367, 10.593], [3.253, 0.969, 10.856], [9.15, 4.442, 3.23], [11.118, 2.655, 10.994], [7.365, 2.309, 0.887], [11.432, 6.377, 4.347], [9.23, 5.573, 8.872], [11.17, 10.696, 6.793], [1.152, 0.651, 7.972], [5.573, 11.264, 0.862], [4.718, 5.667, 3.67], [5.307, 8.45, 5.939], [7.417, 5.856, 7.336], [4.909, 9.174, 12.42], [7.99, 7.037, 11.162], [3.359, 2.479, 0.083], [0.28, 11.884, 4.354], [7.284, 1.221, 11.327], [12.363, 7.272, 9.926], [0.266, 4.342, 1.692], [9.464, 3.347, 9.491], [6.493, 11.176, 7.458], [1.79, 8.051, 8.834], [1.859, 4.279, 0.076], [2.295, 4.533, 8.963], [2.504, 2.202, 9.012], [5.049, 5.438, 1.409], [0.726, 1.178, 5.808], [7.078, 0.588, 6.408], [2.888, 2.904, 3.711], [0.739, 2.605, 3.081], [9.987, 8.869, 7.669], [1.684, 11.452, 0.963], [6.21, 10.978, 9.709], [0.929, 5.975, 3.257], [11.716, 9.106, 11.36], [4.1, 12.004, 4.583], [11.891, 2.904, 5.047], [3.253, 6.121, 0.106], [5.204, 7.951, 3.703], [2.468, 11.216, 7.634], [2.712, 5.051, 4.576], [5.37, 12.477, 11.303], [3.042, 1.398, 5.419], [8.786, 12.456, 10.062], [11.022, 6.694, 8.023], [3.934, 2.568, 7.229], [10.553, 0.415, 11.52], [7.145, 2.946, 9.805], [4.647, 9.378, 10.134], [1.7, 11.761, 11.162], [0.73, 9.309, 0.676], [11.011, 3.148, 0.747], [2.509, 10.133, 9.7], [8.869, 2.021, 6.337], [10.57, 11.242, 4.539], [11.581, 12.288, 8.469], [0.901, 10.365, 6.081], [8.163, 9.831, 10.162], [3.829, 5.574, 10.41], [6.119, 2.253, 7.764], [7.368, 11.542, 2.594], [5.112, 6.527, 7.269], [0.416, 0.422, 2.228], [4.02, 1.697, 2.146], [1.432, 8.171, 6.492], [6.423, 4.154, 4.276], [5.926, 4.692, 10.822], [10.809, 0.829, 1.311], [8.923, 4.003, 1.003], [4.433, 10.609, 6.453], [9.63, 8.977, 0.022], [9.41, 0.228, 3.078], [5.468, 3.492, 0.257], [9.757, 2.304, 4.246], [3.428, 4.865, 6.865], [3.694, 11.492, 2.258], [2.848, 8.335, 0.697], [3.392, 9.104, 2.824]]}}, "run_times": ["melt and quenches on learned NEPs in LAMMPS, and an anneal on PET-MAD-S 1.6, 6 runs (115 to 116 atoms): 4,417 to 4,646 s each on 4 vCPUs (AMD EPYC).", "r²SCAN+rVV10 relaxation in VASP, 6 runs (115 to 116 atoms): 727 to 3,616 s each on 16 vCPUs (AMD EPYC, Intel Xeon).", "r²SCAN response to a field in VASP, with no result: 142 s on 16 vCPUs (AMD EPYC).", "r²SCAN+rVV10 elastic constants in VASP, 6 runs (115 to 116 atoms): 1,644 to 3,489 s each on 16 vCPUs (AMD EPYC, Intel Xeon).", "HSE06 levels in VASP, 4 runs (115 to 116 atoms): 125 to 369 s each on 16 vCPUs (AMD EPYC, Intel Xeon).", "r²SCAN optical spectrum in VASP, 4 runs (115 to 116 atoms): 563 to 1,198 s each on 16 vCPUs (AMD EPYC, Intel Xeon).", "r²SCAN response to a field in VASP, 3 runs (115 to 116 atoms): 1,488 to 2,487 s each on 16 vCPUs (AMD EPYC).", "r²SCAN+rVV10 force constants in VASP, 3 runs (115 to 116 atoms): 938 to 1,251 s each on 16 vCPUs (AMD EPYC, Intel Xeon)."]}